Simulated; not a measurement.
{"formula": "SrLa2Sc2O7", "space_group": "I4/mmm", "property": "phonon spectrum", "method": {"name": "harmonic phonons by finite displacements in r²SCAN", "program": "Our DFT code for the forces and phonopy 4.13 for the interpolation, with our own scripts for the force constants and sums", "known_error": "In our tests of r²SCAN, 11 of 136 crystals with a measured structure had an imaginary mode, and in 7 crystals whose lowest mode was at 20i to 73i cm⁻¹, VASP's lay within 9 cm⁻¹ of it."}, "notes": ["The force constants are from frozen waves at 10 distinct wavevectors, on a superlattice that is at least 11 Å across.", "The LO–TO splitting is from Born charges and ε∞ found by perturbation theory in our DFT code with r²SCAN.", "The optical frequencies at Γ are without the shift of the longitudinal modes.", "The zone's boundary is listed only where a wave doubles the cell.", "The dispersion's lines are in the reciprocal axes of the conventional cell, and run from Γ up to the wave that doubles the primitive cell. At ζ = 0 the longitudinal modes have their shift for that direction.", "A negative frequency is an imaginary one.", "Wavevectors q are in the reciprocal axes of the conventional cell.", "The remaining notes are on the crystal's structure and ground state.", "The gap in r²SCAN is typically 20 to 30% too narrow, by our tests."], "caution": "Some of these results are doubtful; see the notes after them.", "values": {"has_imaginary_modes": true, "most_imaginary_frequency_cm-1": -150, "most_imaginary_at": "q = (1/2, 1/2, 0)", "highest_frequency_cm-1": 777, "optical_frequencies_at_gamma_cm-1": [-5, -5, 45, 45, 66, 66, 83, 140, 140, 184, 184, 186, 197, 209, 209, 218, 228, 245, 245, 269, 288, 302, 302, 312, 312, 460, 493, 534, 595, 595, 596, 596, 705], "highest_longitudinal_frequency_at_gamma_cm-1": 744, "frequencies_at_zone_boundary_cm-1": {"q = (1/2, 1/2, 0)": [-150, -112, -105, -33, -19, 6, 19, 28, 71, 111, 114, 141, 148, 148, 177, 217, 217, 258, 298, 320, 324, 345, 356, 393, 404, 422, 426, 436, 438, 483, 487, 583, 585, 586, 766, 777], "q = (1/2, 0, 1/2)": [-97, 26, 41, 66, 83, 86, 92, 107, 122, 125, 134, 166, 176, 191, 211, 233, 241, 258, 261, 275, 283, 289, 290, 307, 332, 377, 384, 434, 443, 514, 521, 587, 588, 588, 720, 740], "q = (0, 0, 1)": [6, 6, 37, 37, 40, 40, 92, 92, 93, 106, 106, 110, 165, 199, 199, 203, 203, 207, 216, 230, 244, 244, 274, 302, 302, 311, 311, 451, 467, 485, 595, 595, 596, 596, 634, 744]}, "dispersion_cm-1": {"(ζ, 0, 0)": {"ζ = 0": [-5, 0, 0, 0, 20, 45, 45, 66, 83, 140, 140, 161, 184, 186, 187, 197, 209, 218, 227, 228, 245, 245, 269, 288, 302, 302, 312, 430, 460, 493, 534, 595, 595, 596, 705, 713], "ζ = 1/2": [-97, 22, 41, 67, 84, 85, 85, 111, 121, 134, 144, 149, 166, 203, 211, 230, 248, 252, 261, 275, 288, 289, 290, 296, 351, 355, 396, 427, 447, 513, 522, 587, 588, 588, 720, 740], "ζ = 1": [6, 6, 37, 37, 40, 40, 92, 92, 93, 106, 106, 110, 165, 199, 199, 203, 203, 207, 216, 230, 244, 244, 274, 302, 302, 311, 311, 451, 467, 485, 595, 595, 596, 596, 634, 744]}, "(ζ, ζ, 0)": {"ζ = 0": [-5, 0, 0, 0, 20, 45, 45, 66, 83, 140, 140, 161, 184, 186, 187, 197, 209, 218, 227, 228, 245, 245, 269, 288, 302, 302, 312, 430, 460, 493, 534, 595, 595, 596, 705, 713], "ζ = 1/4": [-99, -5, 25, 54, 57, 65, 91, 107, 107, 129, 131, 135, 148, 165, 180, 196, 236, 245, 268, 291, 297, 310, 317, 319, 359, 368, 387, 405, 437, 491, 509, 587, 591, 592, 747, 757], "ζ = 1/2": [-150, -112, -105, -33, -19, 6, 19, 28, 71, 111, 114, 141, 148, 148, 177, 217, 217, 258, 298, 320, 324, 345, 356, 393, 404, 422, 426, 436, 438, 483, 487, 583, 585, 586, 766, 777]}, "(0, 0, ζ)": {"ζ = 0": [-5, -5, 0, 0, 0, 45, 45, 66, 66, 139, 140, 140, 184, 184, 186, 200, 209, 209, 218, 228, 245, 245, 269, 302, 302, 312, 312, 451, 460, 493, 595, 595, 596, 596, 633, 744], "ζ = 1/2": [2, 2, 26, 26, 43, 43, 54, 74, 74, 127, 127, 131, 174, 191, 191, 204, 207, 207, 217, 229, 245, 245, 271, 302, 302, 311, 311, 451, 463, 489, 595, 595, 596, 596, 634, 744], "ζ = 1": [6, 6, 37, 37, 40, 40, 92, 92, 93, 106, 106, 110, 165, 199, 199, 203, 203, 207, 216, 230, 244, 244, 274, 302, 302, 311, 311, 451, 467, 485, 595, 595, 596, 596, 634, 744]}}, "density_of_states": {"bin_width_cm-1": 40, "percent_of_modes": [5, 8, 9, 9, 6, 8, 7, 7, 7, 4, 5, 2, 4, 1, 8, 0, 0, 0, 4, 1], "percent_imaginary": 5.2}, "mean_frequency_cm-1": null, "zero_point_energy_meV_per_atom": null, "vibrational_entropy_J_per_K_mol_atoms": null, "isochoric_heat_capacity_J_per_K_mol_atoms": null}, "structure": {"cell": {"a": 4.054, "c": 20.763}, "sites": [["Sr", "2a", 0, 0, 0], ["La", "4e", 0, 0, 0.1827], ["Sc", "4e", 0, 0, 0.4023], ["O", "2b", 0, 0, 0.5], ["O", "4e", 0, 0, 0.2926], ["O", "8g", 0, 0.5, 0.1073]], "relaxed_in": "r²SCAN", "starting_structure": "a calculated one from the Materials Project"}, "ground_state": {"method": "r²SCAN", "program": "our DFT code", "energy_above_hull_meV_per_atom": 42, "magnetic_order": "none"}, "notes_on_the_results": {"notes": ["There are imaginary modes at 8 of the 10 wavevectors that were calculated. The lowest calculated mode is 150i cm⁻¹ at q = (1/2, 1/2, 0). It has 90% of its kinetic energy on O and 10% on La. O moves furthest. So the crystal would distort at 0 K, unless zero-point motion prevents it. Heat can make such a structure stable, which harmonic phonons can't show.", "The sums over the modes don't count as values, since they need every mode to be real. With every imaginary mode, which is 5.2% of all, taken as a real one of the same size, the sums over the zone give a mean frequency of 284 cm⁻¹, a zero-point energy of 52.8 meV per atom, and at 298 K an entropy of 27.5 and a heat capacity of 20.6 J/(K·mol of atoms). The lowest gap in the spectrum runs from 596 to 633 cm⁻¹."]}, "run_times": {"this_property": ["Our DFT code, r²SCAN single point, 13 runs (12 atoms, 128 k-points): 8 to 30 s each on 4 vCPUs (AMD EPYC), summing to 4.8 min.", "Our DFT code, r²SCAN single point, 63 runs: from 11 s (24 atoms, 64 k-points) to 42 s (48 atoms, 32 k-points) on 16 vCPUs, summing to 28 min.", "Our DFT code, r²SCAN DFPT permittivity and Born charges with their ground state (12 atoms, 64 k-points, further k-points of its own for the field's response): 29 s on 4 vCPUs (Intel Xeon 6975P-C).", "phonopy, phonon spectrum and thermal properties from given force constants (12 atoms): 4 s on 4 vCPUs (AMD EPYC).", "phonopy, phonon density of states from given force constants (12 atoms): 3 s on 4 vCPUs (AMD EPYC).", "phonopy, phonon dispersion from given force constants (12 atoms): 2 s on 4 vCPUs (AMD EPYC).", "Together these used 8.0 vCPU-hours."]}}